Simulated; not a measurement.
{"formula": "YMg4Rh5", "space_group": "P4/mmm", "property": "Bader charges", "method": {"name": "r²SCAN, with Bader's analysis of the density", "program": "our DFT code", "known_error": "In our tests on over 100 crystals, our DFT code's and VASP's mean charges of an element differed by 0.01 e in the median, and by about 0.3 e at most, in perchlorates, where our DFT code's match a calculation with all the electrons."}, "notes": ["Sites are numbered by element in the order of the structure's list, and are given only where an element's atoms differ by 0.05 e or more.", "A Bader charge is not an oxidation state: in a salt it's usually smaller, and in an alloy it also counts how the atoms share the space.", "Our own script averages the atoms' charges, and gives any maximum of the density on a bond between two like atoms of a non-metal or metalloid to those atoms.", "Electrons between the atoms, as in an electride, count as an atom's unless the density has a maximum there."], "values": {"mean_charges_e": {"Y": 1.53, "Mg": 1.58, "Rh": -1.57}, "charges_of_unlike_sites_e": {"Rh1": -1.58, "Rh2": -1.52, "Rh3": -1.62}, "mean_basin_volumes_Å3": {"Y": 13.5, "Mg": 5.3, "Rh": 24.7}}, "structure": {"cell": {"a": 3.189, "c": 15.527}, "sites": [["Y", "1a", 0, 0, 0], ["Mg", "2g", 0, 0, 0.2126], ["Mg", "2g", 0, 0, 0.4037], ["Rh", "1d", 0.5, 0.5, 0.5], ["Rh", "2h", 0.5, 0.5, 0.1131], ["Rh", "2h", 0.5, 0.5, 0.3065]], "relaxed_in": "r²SCAN", "starting_structure": "a calculated one from the Alexandria database"}, "ground_state": {"method": "r²SCAN", "program": "our DFT code", "energy_above_hull_meV_per_atom": 30, "magnetic_order": "none"}, "run_times": {"this_property": ["Our DFT code, r²SCAN single point with Bader charges (10 atoms, 576 k-points): 20 s on 4 vCPUs (AMD EPYC)."]}}